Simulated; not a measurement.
{"material": "amorphous SiO₂/largely crystalline HfO₂ with an oxide layer of 75% Sr and 25% B", "family": "dipole layers between amorphous silica and largely crystalline hafnia", "design": {"dopant": "B", "codopant": "Sr", "share": 75}, "added_cations_1e14_per_cm2": {"B": 1.81, "Sr": 5.44}, "method": "Learned potentials made this structure. NEP89 quenched the two films, and PET-MAD relaxed them, and then, with every mass set to 25 u, melted the middle of the stack at 5000 K, held it at 3200 K for 4.5 ps, cooled it to 1400 K in 9 ps and then to 100 K, and relaxed it. r²SCAN at 500 eV (PAW, Γ point, dipole correction) then relaxed it for up to 12 steps, towards 0.12 eV/Å. Atoms tagged 0 stayed where the potentials put them, and those tagged 2 moved as one body. The undoped stacks' and crystalline oxides' values were calculated beforehand in the DFT code, with the same PAW files. A threshold shift is the vacuum step of a blank, which is the same stack with a layer of HfO₂, less this stack's.", "check_against_measurements": "This method missed its check: for six elements, differences between mean shifts were 0.32 V off, where 0.25 was allowed and predicting no change gives 0.44. That supports a large change's direction, and not its size. The other quantities are unchecked. No measured shift was compared for B. Measured with Sr alone, in other stacks: the most negative of five caps of unknown dose (Kirsch et al., Applied Physics Letters, 2008), whose shifts were 0.25 to 0.6 V in size (Sivasubramani et al., VLSI Symposium 2007).", "limits": "There is no silicon channel, gate metal or fixed charge, and the layer was put at the interface by hand. The potentials have no explicit long-range electrostatics. PET-MAD's energies favour large dipoles more than r²SCAN's do, so it probably exaggerates differences between layers. The slab's free faces can set its gap. The melt's height is fixed by an assumed volume for each oxide, which the added thickness mostly repeats.", "note": "This is one small glass. Its step scatters from glass to glass by 0.6 to 1.2 V, depending on the layer, so only the mean of many is a prediction. A state's shares are as the DFT code divides it among the atoms, and another division would give other shares.", "zero_of_the_shifts": "The blank only adds HfO₂ to HfO₂, which should shift nothing, yet its vacuum step lies 0.26 ± 0.05 V from that of the stack with no layer, for an unknown cause. So the zero of these shifts is unsure by about that much, and those from the blank were mostly more negative than the measured ones.", "threshold_shift_of_all_cells_V": {"mean": -0.932, "standard_error": 0.089, "cells": 127, "mean_from_the_stack_with_no_layer": -0.661}, "r2SCAN": {"vacuum_step_hafnia_less_silica_eV": -0.476, "slab_gap_eV": 3.545, "highest_filled_state_shares": {"Si": 0.0, "O": 0.95, "Hf": 0.02, "Sr": 0.02, "B": 0.0}, "lowest_empty_state_shares": {"Si": 0.0, "O": 0.39, "Hf": 0.61, "Sr": 0.0, "B": 0.0}, "threshold_shift_V": -1.051, "largest_force_left_eV_per_angstrom": 0.684, "dopants": {"B": {"effective_coordination_number": 2.85, "oxygen_bond_angstrom": 1.386, "share_of_its_oxygens_on_Si": 0.33, "share_of_its_oxygens_on_Hf": 0.5}, "Sr": {"effective_coordination_number": 5.06, "oxygen_bond_angstrom": 2.517, "share_of_its_oxygens_on_Si": 0.39, "share_of_its_oxygens_on_Hf": 0.61}}, "Si_O_Si_bridges": 46, "oxygens_on_one_Si": 5, "O_O_bonds": 0}, "structure_from_the_learned_potentials": {"cell_angstrom": [10.5, 10.5, 29.0], "elements": "Si O O O O O O O O O Si O Si O O Si Si Si O O O O Si O O O O O Si O O Si O O O Si Si O O O O O O O O Si O Si O O Si Si Si O Si Si Si Si O O Si O O Si O O O Si O O Si O O O Hf Hf Hf O O Hf Hf O O O O Hf O O O Hf O O Hf O O O Hf O O Hf Hf Hf O Hf O O O O Hf O Hf O O O Hf Hf O O O O Hf O Hf O Hf O O O O Hf O O O O O O O Hf O O O O Hf Hf O O O O Sr O Sr B Sr Sr Sr O B Sr O O O", "tags": "10111111100010110000100100100100111111000100100010111111100011001100011121121111111122221112121212122121122122222111212221212212122211211121122211111111111111111", "positions_angstrom": [[6.29, 5.21, 12.001], [1.604, 3.578, 8.627], [8.876, 1.456, 9.951], [1.386, 2.25, 10.918], [7.902, 5.445, 12.108], [8.126, 9.516, 9.593], [7.695, 0.044, 11.907], [3.528, 5.15, 13.127], [5.672, 9.398, 10.646], [5.848, 6.997, 8.99], [1.526, 3.075, 7.094], [8.261, 9.441, 5.363], [8.685, 1.298, 11.57], [1.726, 1.472, 7.029], [10.11, 6.589, 11.764], [1.111, 6.519, 11.078], [8.939, 3.014, 6.009], [4.393, 4.19, 7.036], [9.164, 0.213, 7.486], [5.529, 4.785, 5.978], [3.93, 0.811, 10.545], [5.599, 0.946, 6.192], [9.341, 0.075, 5.868], [10.123, 0.984, 12.24], [7.541, 5.536, 7.547], [2.897, 3.779, 6.43], [3.78, 2.514, 12.68], [0.413, 10.182, 5.606], [8.28, 0.438, 8.806], [2.052, 6.999, 12.263], [4.138, 5.215, 8.269], [7.196, 8.347, 5.995], [1.339, 4.934, 10.754], [7.776, 8.008, 11.716], [0.917, 10.183, 10.339], [1.122, 0.764, 11.55], [1.607, 9.014, 9.438], [5.546, 6.542, 12.475], [1.435, 9.415, 7.846], [3.192, 10.084, 5.958], [8.231, 4.339, 5.306], [8.002, 2.475, 12.439], [5.116, 2.912, 7.732], [6.744, 0.899, 8.521], [8.447, 6.596, 9.678], [7.1, 5.345, 5.988], [7.702, 2.66, 7.033], [7.386, 6.855, 8.491], [3.151, 8.943, 9.94], [7.171, 6.848, 5.307], [1.963, 3.563, 10.177], [4.848, 5.845, 9.61], [4.342, 2.261, 11.16], [5.904, 4.104, 13.151], [4.394, 9.94, 9.785], [8.588, 6.677, 11.278], [7.274, 9.33, 10.951], [1.708, 10.411, 6.59], [7.702, 8.119, 7.524], [9.097, 1.572, 5.217], [4.305, 3.807, 13.56], [4.193, 3.405, 15.097], [4.488, 10.1, 8.187], [6.295, 1.896, 7.33], [1.032, 7.526, 9.776], [1.992, 0.33, 12.803], [5.653, 8.899, 6.013], [4.717, 10.113, 6.578], [10.487, 3.394, 6.52], [3.598, 3.414, 10.297], [3.734, 6.694, 12.421], [3.819, 6.434, 10.694], [4.701, 6.004, 23.782], [6.237, 6.048, 20.11], [4.824, 5.805, 18.141], [6.14, 9.507, 22.256], [10.264, 5.717, 18.328], [0.286, 9.069, 15.592], [1.393, 9.458, 20.116], [10.295, 2.539, 17.388], [2.093, 7.577, 19.566], [0.931, 0.984, 17.927], [6.425, 2.609, 20.067], [6.424, 4.519, 17.895], [2.259, 6.006, 23.731], [0.889, 2.506, 22.251], [9.952, 9.506, 23.782], [5.025, 0.757, 21.965], [0.962, 5.872, 20.114], [5.297, 0.999, 19.725], [3.818, 0.1, 18.637], [10.274, 7.756, 21.968], [7.273, 7.81, 19.607], [5.026, 7.755, 21.969], [6.419, 0.377, 17.965], [10.275, 4.257, 21.966], [9.335, 8.301, 16.593], [2.259, 2.506, 23.724], [4.212, 6.021, 16.303], [8.805, 4.254, 23.36], [6.142, 2.506, 22.261], [7.471, 4.371, 19.544], [9.952, 6.005, 23.782], [2.026, 0.803, 19.526], [6.026, 9.495, 20.124], [5.025, 4.254, 21.968], [2.301, 0.753, 21.769], [1.164, 4.203, 17.977], [0.89, 6.006, 22.256], [2.259, 9.509, 23.729], [3.553, 4.253, 23.357], [7.51, 2.508, 23.738], [7.553, 4.251, 21.775], [8.64, 6.35, 19.364], [2.513, 4.034, 19.65], [2.635, 4.153, 16.239], [7.553, 0.761, 21.776], [3.447, 5.899, 19.681], [7.552, 7.755, 21.774], [4.7, 9.505, 23.78], [3.553, 0.754, 23.354], [9.174, 3.844, 18.633], [6.139, 6.004, 22.258], [6.139, 7.573, 17.936], [3.554, 7.754, 23.358], [7.51, 9.509, 23.729], [9.217, 2.933, 15.743], [2.303, 4.257, 21.77], [3.654, 2.217, 19.919], [8.804, 7.755, 23.358], [9.953, 2.504, 23.78], [10.274, 0.755, 21.964], [1.537, 5.524, 15.445], [4.54, 9.34, 15.789], [4.7, 2.503, 23.783], [3.724, 4.015, 17.991], [8.628, 1.116, 17.602], [4.933, 9.22, 17.636], [7.51, 6.007, 23.731], [1.094, 2.54, 20.149], [0.718, 7.494, 18.09], [2.302, 7.755, 21.774], [0.89, 9.506, 22.254], [8.805, 0.755, 23.359], [5.935, 2.162, 11.393], [3.485, 7.96, 18.166], [8.288, 9.305, 18.32], [1.339, 2.678, 15.865], [2.388, 7.717, 15.641], [5.881, 4.863, 10.464], [4.279, 10.38, 13.52], [6.628, 2.115, 12.655], [5.918, 7.289, 14.884], [10.005, 4.9, 14.552], [6.842, 2.519, 16.075], [7.856, 8.514, 15.458], [7.845, 0.115, 17.995], [0.383, 0.736, 14.671], [6.182, 1.569, 13.786], [9.413, 6.267, 16.56], [3.918, 7.944, 13.489]]}, "structure_after_r2SCAN": {"cell_angstrom": [10.5, 10.5, 29.0], "elements": "Si O O O O O O O O O Si O Si O O Si Si Si O O O O Si O O O O O Si O O Si O O O Si Si O O O O O O O O Si O Si O O Si Si Si O Si Si Si Si O O Si O O Si O O O Si O O Si O O O Hf Hf Hf O O Hf Hf O O O O Hf O O O Hf O O Hf O O O Hf O O Hf Hf Hf O Hf O O O O Hf O Hf O O O Hf Hf O O O O Hf O Hf O Hf O O O O Hf O O O O O O O Hf O O O O Hf Hf O O O O Sr O Sr B Sr Sr Sr O B Sr O O O", "tags": "10111111100010110000100100100100111111000100100010111111100011001100011121121111111122221112121212122121122122222111212221212212122211211121122211111111111111111", "positions_angstrom": [[6.125, 5.312, 12.031], [1.604, 3.578, 8.627], [8.852, 1.483, 9.935], [1.278, 2.36, 10.948], [7.751, 5.518, 12.108], [8.093, 9.527, 9.601], [7.59, 0.139, 11.873], [3.304, 5.309, 12.872], [5.597, 9.447, 10.643], [5.848, 6.997, 8.99], [1.526, 3.075, 7.094], [8.261, 9.441, 5.363], [8.634, 1.353, 11.566], [1.726, 1.472, 7.029], [9.995, 6.658, 11.769], [0.965, 6.611, 11.016], [8.939, 3.014, 6.009], [4.393, 4.19, 7.036], [9.164, 0.213, 7.486], [5.529, 4.785, 5.978], [3.911, 0.934, 10.447], [5.599, 0.946, 6.192], [9.341, 0.075, 5.868], [10.05, 1.044, 12.254], [7.541, 5.536, 7.547], [2.897, 3.779, 6.43], [3.658, 2.618, 12.612], [0.413, 10.182, 5.606], [8.28, 0.438, 8.806], [1.941, 7.203, 12.11], [4.138, 5.215, 8.269], [7.196, 8.347, 5.995], [1.208, 5.036, 10.688], [7.688, 8.076, 11.712], [0.804, 10.304, 10.27], [1.025, 0.839, 11.536], [1.524, 9.096, 9.45], [5.42, 6.689, 12.383], [1.435, 9.415, 7.846], [3.192, 10.084, 5.958], [8.231, 4.339, 5.306], [7.929, 2.567, 12.384], [5.116, 2.912, 7.732], [6.744, 0.899, 8.521], [8.416, 6.609, 9.691], [7.1, 5.345, 5.988], [7.702, 2.66, 7.033], [7.386, 6.855, 8.491], [3.056, 9.058, 9.98], [7.171, 6.848, 5.307], [1.874, 3.648, 10.191], [4.801, 5.89, 9.59], [4.268, 2.366, 11.117], [5.656, 4.312, 13.256], [4.33, 10.005, 9.782], [8.478, 6.744, 11.291], [7.199, 9.399, 10.944], [1.708, 10.411, 6.59], [7.702, 8.119, 7.524], [9.097, 1.572, 5.217], [3.997, 3.989, 13.449], [3.559, 3.724, 14.964], [4.488, 10.1, 8.187], [6.295, 1.896, 7.33], [0.882, 7.625, 9.73], [1.984, 0.332, 12.681], [5.653, 8.899, 6.013], [4.717, 10.113, 6.578], [10.487, 3.394, 6.52], [3.505, 3.531, 10.295], [3.632, 6.864, 12.249], [3.725, 6.569, 10.56], [3.432, 6.499, 23.262], [5.002, 6.555, 19.61], [3.626, 6.333, 17.802], [4.871, 10.002, 21.735], [9.041, 6.175, 17.777], [-0.582, 9.294, 14.936], [0.168, 9.953, 19.608], [9.261, 2.971, 17.123], [0.833, 8.063, 19.066], [-0.056, 1.337, 17.317], [5.21, 3.137, 19.523], [5.33, 5.126, 17.377], [0.99, 6.501, 23.211], [-0.38, 3.001, 21.73], [8.683, 10.001, 23.262], [3.756, 1.252, 21.444], [-0.299, 6.36, 19.593], [4.142, 1.497, 19.221], [2.656, 0.6, 18.164], [9.005, 8.251, 21.447], [6.125, 8.327, 19.093], [3.757, 8.25, 21.449], [5.318, 0.815, 17.481], [9.006, 4.752, 21.446], [8.441, 8.775, 16.044], [0.99, 3.002, 23.203], [3.084, 6.467, 15.918], [7.537, 4.75, 22.839], [4.874, 3.001, 21.74], [6.297, 4.901, 19.059], [8.683, 6.5, 23.262], [0.882, 1.258, 19.04], [4.807, 9.97, 19.608], [3.756, 4.75, 21.448], [1.032, 1.249, 21.248], [0.041, 4.743, 17.449], [-0.378, 6.502, 21.736], [0.99, 10.005, 23.209], [2.284, 4.749, 22.836], [6.241, 3.004, 23.218], [6.284, 4.746, 21.255], [7.432, 6.811, 18.865], [1.307, 4.525, 19.156], [1.781, 4.662, 15.761], [6.284, 1.256, 21.255], [2.182, 6.387, 19.277], [6.283, 8.251, 21.254], [3.431, 10.0, 23.259], [2.284, 1.249, 22.834], [8.018, 4.343, 18.22], [4.871, 6.5, 21.738], [4.978, 8.068, 17.445], [2.285, 8.249, 22.837], [6.241, 10.004, 23.209], [8.28, 3.409, 15.563], [1.034, 4.752, 21.25], [2.442, 2.695, 19.465], [7.536, 8.25, 22.838], [8.685, 3.0, 23.259], [9.005, 1.25, 21.444], [0.657, 5.872, 14.795], [3.17, 9.956, 15.422], [3.432, 2.998, 23.262], [2.635, 4.515, 17.637], [7.572, 1.593, 17.417], [3.716, 9.679, 17.188], [6.241, 6.502, 23.211], [-0.176, 2.982, 19.518], [-0.608, 8.033, 17.652], [1.034, 8.25, 21.253], [-0.379, 10.001, 21.734], [7.537, 1.25, 22.838], [5.857, 2.324, 11.358], [2.333, 8.42, 17.81], [7.181, 9.751, 17.938], [0.512, 3.177, 15.387], [1.562, 8.019, 14.529], [5.767, 4.904, 10.499], [4.35, 10.413, 13.419], [6.55, 2.206, 12.598], [5.481, 7.103, 15.022], [9.336, 4.698, 13.98], [6.006, 2.868, 15.914], [6.772, 9.072, 15.143], [6.755, 0.551, 17.636], [0.743, 0.858, 14.897], [6.04, 1.743, 13.72], [8.271, 6.74, 15.992], [3.799, 8.08, 13.327]]}, "run_times": ["melt and quench of 2 cells with the learned potential PET-MAD, 64 runs (161 atoms): 2,542 to 6,473 s each on 4 vCPUs (AMD EPYC, Intel Xeon).", "r²SCAN relaxation, 127 runs (161 atoms): 115 to 875 s each on 16 vCPUs (AMD EPYC, Intel Xeon).", "HSE06 single point, 4 runs (161 atoms): 391 to 465 s each on 16 vCPUs (AMD EPYC)."]}